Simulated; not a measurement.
{"formula": "Gd3Ga5O12", "space_group": "Ia-3d", "property": "a calculation that gave no result", "of": "relaxed structure and ground state", "method": {"name": "LAK", "program": "VASP 6.6.1", "in_general": "The crystal is relaxed with density functional theory in VASP, a plane-wave PAW code, using LAK, a meta-GGA functional, with spin. DFT starts from a learned potential's guess (PET-MAD or PET-OMat) where that lies near the starting structure, and from the starting structure too where the guess goes far. A few collinear magnetic orders are tried wherever a moment survives, and the relaxation keeps the starting symmetry unless such an order lowers it. All this is at 0 K, for perfectly ordered crystals, without zero-point energy, spin–orbit coupling, a Hubbard U or long-range dispersion forces. VASP gives the energies, forces and stresses, and our own optimiser moves the atoms and the cell, with the stress corrected for the finite cutoff."}, "notes": ["Its times may leave out other runs that it had begun."], "structure": {"relaxed_in": null, "starting_structure": "a measured one from the Crystallography Open Database", "before_relaxation": {"space_group": "Ia-3d", "cell": {"a": 12.383}, "sites": [["Gd", "24c", 0.125, 0, 0.25], ["Ga", "16a", 0, 0, 0], ["Ga", "24d", 0.375, 0, 0.25], ["O", "96h", 0.0289, 0.0542, 0.6494]]}}, "notes_on_the_results": {"notes": ["It was stopped before it finished."]}, "run_times": {"this_calculation": ["The learned potential PET-OMat, first guess at the structure, which DFT may not use (80 atoms): 6 s on 4 vCPUs (AMD EPYC).", "VASP, LAK single point, 6 runs (80 atoms, spin-polarised): from 30 min to 2.1 h (both of those: 2×2×2 k-mesh, light settings) on 16 vCPUs, summing to 7.0 h.", "The learned potential PET-OMat, finite-difference Hessian to precondition DFT's relaxation (80 atoms): 7 s on 4 vCPUs (AMD EPYC).", "VASP, LAK relaxation (80 atoms, 2×2×2 k-mesh, spin-polarised, 3 steps): 2.0 h on 16 vCPUs (Intel Xeon).", "VASP, LAK single point, unfinished (80 atoms, 3×3×3 k-mesh, spin-polarised): 6.0 h on 16 vCPUs (AMD EPYC).", "Together these used 241 vCPU-hours."]}}